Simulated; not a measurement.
{"material": "amorphous SiO₂/largely crystalline HfO₂ with an oxide layer of 75% Ba and 25% Ga", "family": "dipole layers between amorphous silica and largely crystalline hafnia", "design": {"dopant": "Ba", "codopant": "Ga", "share": 25}, "added_cations_1e14_per_cm2": {"Ba": 5.44, "Ga": 1.81}, "method": "Learned potentials made this structure. NEP89 quenched the two films, and PET-MAD relaxed them, and then, with every mass set to 25 u, melted the middle of the stack at 5000 K, held it at 3200 K for 4.5 ps, cooled it to 1400 K in 9 ps and then to 100 K, and relaxed it. r²SCAN at 500 eV (PAW, Γ point, dipole correction) then relaxed it for up to 12 steps, towards 0.12 eV/Å. Atoms tagged 0 stayed where the potentials put them, and those tagged 2 moved as one body. The undoped stacks' and crystalline oxides' values were calculated beforehand in the DFT code, with the same PAW files. A threshold shift is the vacuum step of a blank, which is the same stack with a layer of HfO₂, less this stack's.", "check_against_measurements": "This method missed its check: for six elements, differences between mean shifts were 0.32 V off, where 0.25 was allowed and predicting no change gives 0.44. That supports a large change's direction, and not its size. The other quantities are unchecked. No measured shift was compared for Ba. No measured shift was compared for Ga.", "limits": "There is no silicon channel, gate metal or fixed charge, and the layer was put at the interface by hand. The potentials have no explicit long-range electrostatics. PET-MAD's energies favour large dipoles more than r²SCAN's do, so it probably exaggerates differences between layers. The slab's free faces can set its gap. The melt's height is fixed by an assumed volume for each oxide, which the added thickness mostly repeats.", "note": "This is one small glass. Its step scatters from glass to glass by 0.6 to 1.2 V, depending on the layer, so only the mean of many is a prediction. A state's shares are as the DFT code divides it among the atoms, and another division would give other shares.", "zero_of_the_shifts": "The blank only adds HfO₂ to HfO₂, which should shift nothing, yet its vacuum step lies 0.26 ± 0.05 V from that of the stack with no layer, for an unknown cause. So the zero of these shifts is unsure by about that much, and those from the blank were mostly more negative than the measured ones.", "threshold_shift_of_all_cells_V": {"mean": -0.986, "standard_error": 0.088, "cells": 128, "mean_from_the_stack_with_no_layer": -0.721}, "r2SCAN": {"vacuum_step_hafnia_less_silica_eV": -1.732, "slab_gap_eV": 3.407, "highest_filled_state_shares": {"O": 0.94, "Si": 0.05, "Hf": 0.0, "Ba": 0.01, "Ga": 0.0}, "lowest_empty_state_shares": {"O": 0.39, "Si": 0.0, "Hf": 0.61, "Ba": 0.0, "Ga": 0.0}, "threshold_shift_V": 0.958, "largest_force_left_eV_per_angstrom": 0.018, "dopants": {"Ba": {"effective_coordination_number": 5.11, "oxygen_bond_angstrom": 2.705, "share_of_its_oxygens_on_Si": 0.56, "share_of_its_oxygens_on_Hf": 0.44}, "Ga": {"effective_coordination_number": 3.86, "oxygen_bond_angstrom": 1.856, "share_of_its_oxygens_on_Si": 0.14, "share_of_its_oxygens_on_Hf": 0.57}}, "Si_O_Si_bridges": 43, "oxygens_on_one_Si": 10, "O_O_bonds": 0}, "structure_from_the_learned_potentials": {"cell_angstrom": [10.5, 10.5, 30.0], "elements": "O O O O O O Si O O O O Si O Si O O O O O O Si Si O O O Si O O Si Si O O Si O O O Si Si O O O Si O Si O Si O O O O O Si Si Si O O Si Si O Si O Si O Si O O O Si O O O Si O O O Hf O O O Hf Hf Hf O O O Hf Hf O O O O O O O O O O O Hf O O Hf O Hf O Hf O O Hf Hf O O Hf O O Hf Hf Hf O O O O O Hf Hf Hf O O O O O O Hf O O O Hf Hf O O Hf Hf O O O O O O Ba O O Ga Ba Ba Ba Ba Ba O O Ga O", "tags": "10001101011011010100010001101011110100110100101110011000110110110010001012112222121121221212222111111221211221212112211222212111121221121112221211111111111111111", "positions_angstrom": [[0.288, 5.529, 13.228], [0.661, 9.747, 8.416], [6.392, 0.08, 6.151], [7.056, 6.276, 8.041], [9.321, 1.028, 11.974], [6.61, 4.231, 9.791], [3.548, 4.322, 8.662], [1.142, 0.658, 12.948], [1.014, 5.761, 5.793], [2.018, 9.205, 10.78], [7.249, 5.132, 12.142], [2.032, 4.522, 6.092], [3.116, 7.816, 12.491], [6.371, 9.109, 10.183], [0.21, 8.219, 6.298], [8.581, 1.904, 9.635], [8.786, 9.761, 7.14], [3.705, 5.306, 9.925], [6.623, 9.384, 8.565], [3.448, 2.837, 9.31], [7.683, 5.137, 8.972], [3.462, 9.055, 11.575], [4.848, 4.446, 7.693], [6.923, 8.059, 6.215], [3.56, 4.6, 5.44], [10.226, 6.426, 9.818], [4.976, 3.732, 11.778], [0.083, 6.417, 8.204], [1.56, 10.26, 9.651], [8.781, 2.547, 8.165], [6.893, 7.69, 10.845], [2.642, 4.772, 12.315], [2.508, 0.216, 13.77], [3.667, 10.363, 12.596], [0.452, 0.403, 6.037], [0.565, 3.12, 12.033], [10.4, 6.648, 6.594], [6.131, 1.59, 6.718], [0.743, 5.346, 10.565], [6.006, 6.857, 19.034], [1.228, 3.154, 5.643], [0.992, 4.725, 12.048], [7.602, 1.926, 7.277], [0.953, 1.858, 6.604], [10.19, 7.828, 10.518], [5.069, 4.354, 6.086], [8.745, 5.733, 9.992], [4.794, 9.113, 10.611], [7.146, 2.417, 11.746], [2.431, 1.623, 7.213], [10.278, 2.245, 7.658], [0.384, 1.535, 11.827], [8.05, 1.248, 10.999], [3.51, 1.493, 8.406], [5.62, 2.829, 5.766], [5.017, 1.381, 7.872], [5.152, 8.74, 17.512], [6.549, 3.886, 11.363], [8.871, 6.285, 6.108], [3.996, 5.048, 11.497], [0.851, 1.044, 10.351], [7.275, 6.494, 6.449], [4.978, 6.232, 12.016], [6.574, 6.677, 12.13], [2.263, 4.556, 7.704], [8.531, 4.134, 8.033], [7.146, 10.404, 10.889], [10.399, 9.663, 6.97], [6.222, 5.468, 5.694], [3.064, 0.186, 9.215], [2.148, 9.39, 14.594], [7.186, 9.444, 7.03], [9.401, 5.219, 19.612], [4.042, 10.26, 24.548], [5.45, 9.342, 19.058], [9.301, 7.509, 20.384], [9.278, 2.613, 22.546], [7.538, 7.82, 24.502], [7.544, 10.263, 24.551], [5.789, 3.861, 24.13], [5.748, 2.941, 20.414], [7.541, 1.202, 23.025], [0.79, 3.856, 20.308], [7.694, 1.392, 20.927], [4.039, 2.567, 24.497], [6.292, 3.128, 17.128], [4.044, 6.447, 23.024], [9.291, 0.083, 22.737], [2.77, 9.725, 19.617], [4.038, 5.01, 24.556], [0.082, 9.087, 20.095], [2.284, 2.607, 22.545], [0.544, 5.007, 24.56], [9.286, 7.861, 22.545], [5.793, 0.084, 22.733], [0.227, 1.352, 16.347], [6.517, 8.606, 16.661], [7.458, 3.972, 20.388], [2.57, 2.967, 20.291], [7.512, 6.627, 20.966], [0.15, 1.338, 20.896], [5.794, 9.112, 24.123], [5.787, 2.61, 22.542], [4.087, 5.985, 18.969], [7.539, 5.012, 24.56], [9.373, 3.179, 20.495], [5.567, 4.434, 18.695], [0.534, 2.565, 24.501], [9.288, 3.862, 24.135], [6.135, 8.146, 20.524], [5.793, 5.331, 22.74], [4.123, 1.45, 20.836], [7.541, 6.45, 23.03], [4.01, 7.102, 20.715], [4.212, 10.008, 17.045], [2.295, 9.109, 24.123], [0.545, 6.444, 23.028], [9.148, 0.229, 19.997], [4.984, 3.338, 15.787], [2.3, 7.856, 22.538], [7.534, 2.569, 24.503], [4.048, 7.818, 24.496], [9.292, 5.335, 22.748], [2.015, 8.188, 20.46], [4.041, 1.198, 23.023], [0.828, 5.381, 18.813], [0.581, 6.659, 20.93], [7.901, 9.131, 20.513], [4.139, 4.116, 20.746], [0.549, 7.815, 24.495], [2.648, 1.862, 18.605], [2.292, 5.329, 22.738], [9.292, 9.114, 24.128], [7.532, 1.843, 16.228], [5.691, 1.845, 18.684], [0.542, 10.256, 24.554], [7.479, 5.476, 18.907], [4.066, 0.521, 18.868], [9.154, 2.093, 18.848], [2.289, 0.081, 22.734], [0.54, 1.197, 23.028], [2.29, 3.861, 24.13], [0.413, 5.033, 17.006], [5.794, 7.86, 22.538], [4.246, 7.364, 17.373], [7.634, 4.659, 17.119], [2.686, 4.5, 18.689], [3.133, 1.43, 14.574], [1.154, 9.518, 16.924], [8.627, 7.303, 18.456], [8.887, 10.19, 17.986], [9.105, 1.389, 17.052], [9.103, 5.765, 15.201], [5.546, 1.605, 14.035], [2.094, 3.09, 16.208], [0.303, 8.236, 12.831], [4.408, 7.434, 14.543], [9.542, 8.212, 15.828], [2.067, 7.022, 18.83], [8.331, 8.612, 17.095], [6.823, 7.322, 13.547]]}, "structure_after_r2SCAN": {"cell_angstrom": [10.5, 10.5, 30.0], "elements": "O O O O O O Si O O O O Si O Si O O O O O O Si Si O O O Si O O Si Si O O Si O O O Si Si O O O Si O Si O Si O O O O O Si Si Si O O Si Si O Si O Si O Si O O O Si O O O Si O O O Hf O O O Hf Hf Hf O O O Hf Hf O O O O O O O O O O O Hf O O Hf O Hf O Hf O O Hf Hf O O Hf O O Hf Hf Hf O O O O O Hf Hf Hf O O O O O O Hf O O O Hf Hf O O Hf Hf O O O O O O Ba O O Ga Ba Ba Ba Ba Ba O O Ga O", "tags": "10001101011011010100010001101011110100110100101110011000110110110010001012112222121121221212222111111221211221212112211222212111121221121112221211111111111111111", "positions_angstrom": [[0.295, 5.517, 13.287], [0.661, 9.747, 8.416], [6.392, 0.08, 6.151], [7.056, 6.276, 8.041], [9.277, 1.141, 11.971], [6.585, 4.272, 9.796], [3.548, 4.322, 8.662], [1.043, 0.662, 12.886], [1.014, 5.761, 5.793], [2.05, 9.244, 10.808], [7.191, 5.233, 12.143], [2.032, 4.522, 6.092], [3.204, 8.037, 12.618], [6.372, 9.188, 10.182], [0.21, 8.219, 6.298], [8.562, 1.972, 9.65], [8.786, 9.761, 7.14], [3.661, 5.33, 9.906], [6.623, 9.384, 8.565], [3.448, 2.837, 9.31], [7.683, 5.137, 8.972], [3.502, 9.236, 11.632], [4.848, 4.446, 7.693], [6.923, 8.059, 6.215], [3.56, 4.6, 5.44], [10.208, 6.467, 9.813], [4.942, 3.814, 11.79], [0.083, 6.417, 8.204], [1.556, 10.266, 9.652], [8.781, 2.547, 8.165], [6.884, 7.763, 10.825], [2.62, 4.868, 12.323], [2.446, 0.45, 13.724], [3.619, 10.622, 12.555], [0.452, 0.403, 6.037], [0.594, 3.16, 11.978], [10.4, 6.648, 6.594], [6.131, 1.59, 6.718], [0.725, 5.41, 10.586], [5.629, 7.706, 18.809], [1.228, 3.154, 5.643], [0.972, 4.768, 12.051], [7.602, 1.926, 7.277], [0.953, 1.858, 6.604], [10.185, 7.872, 10.512], [5.069, 4.354, 6.086], [8.738, 5.753, 9.994], [4.816, 9.246, 10.658], [7.098, 2.499, 11.762], [2.431, 1.623, 7.213], [10.278, 2.245, 7.658], [0.339, 1.584, 11.777], [8.004, 1.338, 11.011], [3.51, 1.493, 8.406], [5.62, 2.829, 5.766], [5.017, 1.381, 7.872], [4.82, 9.644, 17.184], [6.517, 3.967, 11.372], [8.871, 6.285, 6.108], [3.961, 5.116, 11.479], [0.817, 1.053, 10.317], [7.275, 6.494, 6.449], [4.919, 6.335, 11.93], [6.501, 6.772, 12.088], [2.263, 4.556, 7.704], [8.531, 4.134, 8.033], [7.145, 10.481, 10.87], [10.399, 9.663, 6.97], [6.222, 5.468, 5.694], [3.064, 0.186, 9.215], [2.163, 9.663, 14.624], [7.186, 9.444, 7.03], [9.052, 6.062, 19.258], [3.681, 11.195, 24.244], [5.127, 10.217, 18.74], [8.951, 8.429, 20.083], [8.918, 3.549, 22.243], [7.178, 8.755, 24.199], [7.183, 11.198, 24.247], [5.429, 4.796, 23.827], [5.398, 3.841, 20.105], [7.18, 2.138, 22.722], [0.443, 4.741, 20.015], [7.343, 2.319, 20.618], [3.679, 3.502, 24.194], [5.901, 4.043, 16.805], [3.684, 7.383, 22.721], [8.93, 1.019, 22.433], [2.458, 10.588, 19.307], [3.678, 5.946, 24.252], [-0.267, 9.993, 19.754], [1.924, 3.542, 22.242], [0.184, 5.942, 24.257], [8.926, 8.796, 22.241], [5.432, 1.02, 22.43], [-0.169, 2.143, 16.006], [6.183, 9.455, 16.324], [7.092, 4.89, 20.113], [2.219, 3.862, 19.951], [7.181, 7.545, 20.669], [-0.224, 2.244, 20.585], [5.433, 10.048, 23.819], [5.426, 3.546, 22.239], [3.723, 6.855, 18.736], [7.179, 5.947, 24.256], [9.011, 4.068, 20.177], [5.211, 5.314, 18.381], [0.174, 3.5, 24.197], [8.928, 4.797, 23.831], [5.792, 9.055, 20.224], [5.432, 6.267, 22.437], [3.775, 2.359, 20.525], [7.18, 7.386, 22.727], [3.624, 7.999, 20.452], [3.948, 10.958, 16.74], [1.934, 10.044, 23.82], [0.184, 7.38, 22.724], [8.788, 1.121, 19.673], [4.622, 4.28, 15.435], [1.94, 8.792, 22.235], [7.173, 3.504, 24.2], [3.688, 8.753, 24.192], [8.932, 6.27, 22.444], [1.666, 9.073, 20.149], [3.68, 2.134, 22.719], [0.493, 6.225, 18.494], [0.214, 7.564, 20.627], [7.547, 10.05, 20.221], [3.787, 5.038, 20.435], [0.189, 8.751, 24.191], [2.292, 2.729, 18.279], [1.932, 6.264, 22.434], [8.931, 10.049, 23.824], [7.147, 2.718, 15.96], [5.336, 2.748, 18.369], [0.182, 11.191, 24.25], [7.12, 6.36, 18.616], [3.725, 1.423, 18.554], [8.792, 2.972, 18.523], [1.928, 1.016, 22.431], [0.179, 2.132, 22.724], [1.93, 4.796, 23.827], [0.117, 5.789, 16.707], [5.433, 8.795, 22.235], [3.926, 8.26, 17.129], [7.224, 5.583, 16.789], [2.35, 5.358, 18.39], [2.864, 1.818, 14.419], [0.825, 10.309, 16.65], [8.232, 8.182, 18.187], [8.5, 11.032, 17.666], [8.731, 2.222, 16.749], [8.829, 6.374, 14.935], [5.309, 1.965, 14.054], [1.673, 3.816, 15.69], [0.485, 8.312, 12.792], [4.398, 7.298, 14.634], [9.257, 8.916, 15.588], [1.717, 7.883, 18.53], [8.007, 9.423, 16.766], [6.734, 7.418, 13.511]]}, "run_times": ["melt and quench of 2 cells with the learned potential PET-MAD, 64 runs (161 atoms): 2,061 to 5,702 s each on 4 vCPUs (AMD EPYC, Intel Xeon).", "r²SCAN relaxation, 128 runs (161 atoms): 118 to 1,322 s each on 16 vCPUs (AMD EPYC, Intel Xeon).", "HSE06 single point, 4 runs (161 atoms): 533 to 965 s each on 16 vCPUs (AMD EPYC, Intel Xeon)."]}